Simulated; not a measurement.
{"formula": "C21H15BrN2S", "space_group": "P-1", "property": "relaxed structure and formation energy", "method": {"name": "r²SCAN+rVV10", "program": "dft", "known_error": "On molecular and organic crystals with hydrogen in our tests, none with a Hubbard U, it put 14 formation energies 0.1 eV per atom below their measured enthalpies, and made volumes 5% too small, on average. Its competing phases and elements may have used any of our builds. Put on one zero, their energies agreed within 0.13 meV per atom in nine of ten, but about one magnetic run in fifty ended in another state."}, "notes": ["The hull is built from a list of measured and predicted phases of these elements, in the same method. Most of those were relaxed by a learned potential and then loosely by DFT, which in a few left the potential's cell as it was.", "The formation energy leaves out zero-point energy, which matters with so much hydrogen.", "The cohesive energy is relative to free atoms, and not to free molecules.", "An organic compound can lie far above the hull and still keep, since its bonds change only over high barriers.", "The groups are judged by their atoms' distances, and leave out bonds to metals.", "A label such as C1 counts that element's sites, in the structure's order.", "The formation energy is relative to graphite, H₂ molecules, N₂ molecules, orthorhombic S₈ and solid Br₂.", "Our list of phases has no other structure of this formula, so none was compared.", "In a crystal of molecules, the gap in r²SCAN+rVV10 was typically 35 to 45% narrower than by G₀W₀ in our tests."], "structure": {"cell": {"a": 9.694, "b": 10.031, "c": 10.207, "alpha": 71.03, "beta": 73.67, "gamma": 64.75}, "sites": [["C", "2i", 0.0296, 0.1985, 0.0023], ["C", "2i", 0.0025, 0.3227, 0.6418], ["C", "2i", 0.0179, 0.1773, 0.6459], ["C", "2i", 0.0343, 0.7431, 0.7352], ["C", "2i", 0.0532, 0.3244, 0.1531], ["C", "2i", 0.0876, 0.2949, 0.0211], ["C", "2i", 0.0619, 0.8663, 0.8876], ["C", "2i", 0.0939, 0.8391, 0.7542], ["C", "2i", 0.1321, 0.3532, 0.6347], ["C", "2i", 0.1636, 0.0615, 0.6422], ["C", "2i", 0.2556, 0.8616, 0.5195], ["C", "2i", 0.2664, 0.9659, 0.3899], ["C", "2i", 0.2772, 0.2373, 0.6321], ["C", "2i", 0.2935, 0.0915, 0.6354], ["C", "2i", 0.3212, 0.7063, 0.5215], ["C", "2i", 0.3353, 0.9177, 0.2666], ["C", "2i", 0.3646, 0.4516, 0.9919], ["C", "2i", 0.3887, 0.659, 0.3978], ["C", "2i", 0.3976, 0.7632, 0.2679], ["C", "2i", 0.4246, 0.3286, 0.0957], ["C", "2i", 0.4767, 0.7077, 0.1417], ["H", "2i", 0.0534, 0.1758, 0.8999], ["H", "2i", 0.0535, 0.7237, 0.6321], ["H", "2i", 0.0824, 0.8478, 0.3476], ["H", "2i", 0.1112, 0.5879, 0.3554], ["H", "2i", 0.0964, 0.3997, 0.1702], ["H", "2i", 0.1087, 0.9386, 0.9049], ["H", "2i", 0.157, 0.3471, 0.9344], ["H", "2i", 0.1201, 0.4664, 0.6323], ["H", "2i", 0.2187, 0.0859, 0.3855], ["H", "2i", 0.2784, 0.5599, 0.0088], ["H", "2i", 0.3192, 0.6235, 0.621], ["H", "2i", 0.3403, 1.0021, 0.1684], ["H", "2i", 0.3784, 0.2596, 0.6281], ["H", "2i", 0.4065, 0.001, 0.6323], ["H", "2i", 0.4368, 0.5394, 0.3997], ["N", "2i", 0.1802, 0.9129, 0.6423], ["N", "2i", 0.4209, 0.4299, 0.8594], ["S", "2i", 0.4425, 0.8213, 0.9744], ["Br", "2i", 0.3767, 0.3123, 0.2895]], "relaxed_in": "r²SCAN+rVV10", "before_relaxation": {"source": "a measured one from the Crystallography Open Database", "space_group": "P-1", "cell": {"a": 10.038, "b": 10.198, "c": 10.451, "alpha": 71.29, "beta": 72.67, "gamma": 65.07}, "sites": [["C", "2i", 0.008, 0.2012, 0.0083], ["C", "2i", 0.0154, 0.3162, 0.6385], ["C", "2i", 0.0287, 0.1754, 0.6407], ["C", "2i", 0.0369, 0.7521, 0.7344], ["C", "2i", 0.0458, 0.3142, 0.1525], ["C", "2i", 0.0709, 0.2897, 0.0252], ["C", "2i", 0.0787, 0.8635, 0.8803], ["C", "2i", 0.1005, 0.8428, 0.7501], ["C", "2i", 0.1391, 0.3448, 0.6317], ["C", "2i", 0.1668, 0.0627, 0.6371], ["C", "2i", 0.2568, 0.8633, 0.5159], ["C", "2i", 0.2664, 0.9628, 0.3895], ["C", "2i", 0.2757, 0.2331, 0.6292], ["C", "2i", 0.2909, 0.0926, 0.6313], ["C", "2i", 0.3219, 0.7121, 0.5182], ["C", "2i", 0.3372, 0.9136, 0.2693], ["C", "2i", 0.3638, 0.449, 0.9862], ["C", "2i", 0.39, 0.6631, 0.3983], ["C", "2i", 0.4001, 0.7629, 0.2714], ["C", "2i", 0.4205, 0.3331, 0.0848], ["C", "2i", 0.4812, 0.7056, 0.1463], ["H", "2i", 0.0236, 0.1844, 0.9217], ["H", "2i", 0.0501, 0.7361, 0.648], ["H", "2i", 0.0555, 0.8435, 0.3554], ["H", "2i", 0.078, 0.608, 0.3582], ["H", "2i", 0.0852, 0.3768, 0.1638], ["H", "2i", 0.1224, 0.9212, 0.8936], ["H", "2i", 0.1295, 0.3322, 0.9508], ["H", "2i", 0.13, 0.4403, 0.6286], ["H", "2i", 0.2244, 0.0642, 0.3858], ["H", "2i", 0.2916, 0.5382, 0.0052], ["H", "2i", 0.3193, 0.6434, 0.6019], ["H", "2i", 0.343, 0.9822, 0.1859], ["H", "2i", 0.3594, 0.2525, 0.6261], ["H", "2i", 0.3846, 0.0172, 0.6288], ["H", "2i", 0.4299, 0.5618, 0.4019], ["N", "2i", 0.1826, 0.9163, 0.6373], ["N", "2i", 0.4201, 0.4269, 0.8543], ["S", "2i", 0.4488, 0.8136, 0.9838], ["Br", "2i", 0.3725, 0.319, 0.2752]]}}, "values": {"formation_energy_eV_per_atom": 0.047, "energy_above_hull_meV_per_atom": 246, "cohesive_energy_eV_per_atom": 5.23, "band_gap_eV": 2.23, "gap_is_direct": false, "least_direct_gap_eV": 2.27, "density_g_per_cm3": 1.62, "volume_Å3_per_atom": 10.46, "magnetic_order": "none", "covalent_groups_of_non_metals_per_formula_unit": {"C21H15BrN2S": 1}, "dimensions_of_bonding": 0, "is_polar": false, "nearest_neighbours_Å": {"C–H": 1.08, "C–N": 1.31, "C–C": 1.37, "C–S": 1.72, "C–Br": 1.87}, "neighbours": {"C1, C2, C3, C4, C5, C6, C7, C9, C12, C13, C14, C15, C16 and C18": "1 H at 1.08 to 1.09 Å and 2 C at 1.38 to 1.41 Å (C–C–C 119 to 121°)", "C8, C10 and C11": "2 C at 1.39 to 1.41 Å and 1 N at 1.40 to 1.43 Å", "C17": "1 H at 1.08 Å, 1 N at 1.36 Å and 1 C at 1.37 Å (N–C–C 115°)", "C19": "3 C (2 at 1.40 and 1 at 1.45 Å)", "C20": "1 C at 1.37 Å, 1 S at 1.72 Å and 1 Br at 1.87 Å", "C21": "1 N at 1.31 Å, 1 C at 1.45 Å (N–C–C 124°) and 1 S at 1.75 Å", "H1, H2, H3, H4, H5, H6, H7, H8, H9, H10, H11, H12, H13, H14 and H15": "1 C at 1.08 to 1.09 Å", "N1": "3 C (1 at 1.40, 1 at 1.41 and 1 at 1.43 Å)", "N2": "2 C at 1.31 and 1.36 Å (112° apart)", "S": "2 C at 1.72 and 1.75 Å (89° apart)", "Br": "1 C at 1.87 Å"}, "lowest_mixture_of_other_formulas": [{"formula": "C", "share_of_atoms": 0.481}, {"formula": "CH4", "space_group": "I-43m", "share_of_atoms": 0.219, "formation_energy_eV_per_atom": -0.258, "structure_is_from": "the Materials Project"}, {"formula": "NH4Br", "space_group": "P-43m", "share_of_atoms": 0.15, "formation_energy_eV_per_atom": -0.6, "structure_is_from": "the Materials Project"}, {"formula": "(NH4)2S", "space_group": "Fm-3m", "share_of_atoms": 0.103, "formation_energy_eV_per_atom": -0.377, "structure_is_from": "OQMD"}, {"formula": "(NH4)2S5", "space_group": "P2_1/c", "share_of_atoms": 0.047, "formation_energy_eV_per_atom": -0.3, "structure_is_from": "the Materials Project"}], "energy_above_that_mixture_meV_per_atom": 246}, "measured": ["Measured at 291 K: a = 10.038 Å, b = 10.198 Å, c = 10.451 Å, α = 71.29°, β = 72.67° and γ = 65.07° (Journal of Organic Chemistry, 2013; COD 4028556). The relaxed volume is 7.2% smaller. In the measured cell, the relaxed fractional coordinates put every atom but H within 0.20 Å of its measured place, and every H within 0.35 Å. A measured place of H is often rough, above all where it was found with X-rays, which hardly see H and put it too near the atom that it is bonded to. One C atom's nearest C in the measured crystal lies at 1.34 Å, and in the relaxed one those two lie 1.37 Å apart. Either the calculation or the measurement may be at fault, since published coordinates are often much less sure than the cell."], "notes_on_the_results": {"notes": ["DFT reaches this structure both by itself and after a learned potential has taken the relaxation's first steps. No distortion of lower symmetry was looked for, except any that an order of spins or orbitals brings, so the crystal may be unstable against one.", "Its volume ends 7% smaller than in the measured structure from which it began. The calculation leaves out thermal and zero-point expansion.", "The strongest bonds, judged by their lengths, form separate C₂₁H₁₅N₂SBr groups, and the shortest contact between those is H–H at 2.19 Å. Between atoms other than H it is C–C at 3.22 Å.", "No moments survive from a start with parallel spins.", "The band gap is indirect, from Γ to the zone-boundary point k = (0, 0.5, 0). The least direct gap lies at a point near k = (0.26, 0.32, 0.11). Here k is in the reciprocal axes of the conventional cell."]}, "run_times": {"relaxation_and_ground_state": ["The learned potential PET-MAD, first guess at the structure, which DFT may not use (80 atoms): 87 s on 4 vCPUs (AMD EPYC).", "r²SCAN+rVV10 single point, 2 runs (80 atoms, 12 k-points, spin-polarised): 19 to 24 s each on 16 vCPUs (Intel Xeon).", "r²SCAN+rVV10 relaxation, 4 runs (80 atoms): from 9 s (12 k-points, 2 steps) to 63 s (12 k-points, 13 steps) on 16 vCPUs, summing to 2.1 min.", "r²SCAN+rVV10 single point with band energies, 3 runs (80 atoms, 12 k-points): from 8 s (bands at 15 k-points) to 38 s (bands at 68 k-points) on 16 vCPUs, summing to 71 s.", "Together these used 70 vCPU-minutes."]}}